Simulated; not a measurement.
{"material": "amorphous C₅₂Si₂₄N₁₄O₁₀ at 2.413 g/cm³", "nominal_atomic_percent": {"C": 52.0, "N": 14.0, "O": 10.0, "Si": 24.0}, "how_its_cells_were_made": "Learned potentials (NEPs) cooled 6 melts of about 100 atoms (starting temperature 4300 to 4900 K) at 9.7 to 170 K/ps, at the stated density. Of several coolings of each, the amorphous one of lowest energy was annealed by the learned potential PET-MAD. The amorphous ones were 6 from NEP89. VASP, in r²SCAN+rVV10 without spin, then relaxed each glass's atoms at 0 K. Springs hindered gas molecules from forming while it was hot, and O from bonding to C or H. The density is an input. So fast a quench leaves far more dangling bonds than a real film has, and the composition may really crystallise or unmix.", "cells": 6, "density": {"method": "It's an input.", "g_per_cm3": 2.41}, "pressure": {"method": "The static pressure at that density, in r²SCAN+rVV10 by our DFT code.", "known_error": "It was within 1.5 GPa of VASP's in 19 films. It depends on the quench, and isn't a prediction of a deposited film's stress.", "gpa": -2.4}, "thermal_conductivity": {"method": "Calculated by the harmonic theory of Allen and Feldman, in r²SCAN+rVV10 without spin, by our plane-wave PAW DFT code. That relaxed each cell's atoms again at its volume, to 0.003 eV/Å, and found its force constants by perturbation theory, at 500 eV and the k-point (¼, ¼, ¼). They were interpolated to 4×4×4 wavevectors. The long-ranged forces of the Born charges are left out in every cell, where the filled and empty levels at that k-point, which may be a defect's, lie within 0.5 eV, and the levels there are smeared by 0.05 eV. A mode's diffusivity sums its couplings to the others by the heat flux, and we gave that sum's delta function a Gaussian's standard deviation of 2 to 2.2 meV, which is four spacings of the lower half of the modes. The modes have Bose–Einstein statistics, and the structure is frozen at every temperature. Anharmonicity, the long free paths of sound waves, any electrons' heat and a film's interfaces are left out.", "known_error": "It failed its check, and can read far too low. For 17 films of silicon nitride, silicon and carbon at room temperature, it gave a median 0.7 of the measured value, and 0.4 to 1.0 for eight in ten. It told them apart no better than one constant does. Hydrogenated silicon came out at a third of the measured value, and a bulk diamond-like carbon at under a tenth. Three carbon films read 0.8 to 1.5 at room temperature, and 0.4 to 0.9 at 100 K.", "numerical_tests": "In tests on ten networks' cells, more k-points moved the value at 300 K by 1% or less, and the Born charges' forces by up to 3%. Twice the atoms raised silicon's by 11%. VASP's force constants, with our own sum, agreed within about 1% in one cell.", "cautions": ["Some of these results are doubtful; see the notes after them."], "at_300_k_w_per_m_k": 1.15, "its_standard_error_over_the_cells": 0.03, "by_cell_at_300_k_w_per_m_k": {"1": 1.13, "2": 1.15, "3": 1.28, "4": 1.13, "5": 1.11, "6": 1.09}, "thermal_diffusivity_at_300_k_mm2_per_s": 0.63, "by_temperature_w_per_m_k": {"100 K": 0.414, "150 K": 0.67, "200 K": 0.874, "250 K": 1.03, "300 K": 1.15, "400 K": 1.31, "500 K": 1.41, "600 K": 1.47}, "notes_on_the_results": {"cautions": ["In cells 1, 4, 5 and 6, halving or doubling the Gaussian changes the value at 100 K by 10 to 14%."]}}, "minimum_thermal_conductivity": {"method": "Cahill and Pohl's formula, for comparison, with the speeds of sound from Voigt's averages of VASP's r²SCAN+rVV10 elastic constants. For those a learned potential proposed how the ions follow a strain.", "known_error": "For 17 films, the value at 300 K was a median 0.75 of the measured one, and 0.55 to 1.5 for eight in ten. It told them apart no better than one constant does.", "longitudinal_and_transverse_speeds_km_per_s": [9.5, 5.54], "at_300_k_w_per_m_k": 1.5, "at_high_temperature_w_per_m_k": 2.3}, "thermodynamics": {"method": "Our harmonic sums over the same r²SCAN+rVV10 modes of our DFT code, at constant volume.", "known_error": "They weren't checked against measurements. They leave out anharmonicity, expansion, the glass transition and the configurational entropy.", "heat_capacity_j_per_g_k": {"100 K": 0.187, "150 K": 0.346, "200 K": 0.499, "250 K": 0.636, "300 K": 0.756, "400 K": 0.946, "500 K": 1.08, "600 K": 1.18}, "vibrational_entropy_at_300_k_j_per_k_and_mole_of_atoms": 9.45, "zero_point_energy_mev_per_atom": 128.0}, "vibrations": {"method": "Our sums over the same harmonic r²SCAN+rVV10 modes and Allen–Feldman diffusivities of our DFT code, with the cells pooled. A participation ratio is 1 where all atoms share a mode's energy equally.", "known_error": "They weren't checked against measurements. In four cells of various glasses, VASP's wavenumbers agreed within about 5 cm⁻¹ (root mean square). So small a cell describes the lowest band poorly, and overstates a localised mode's participation ratio.", "columns": ["per cent of the modes", "their mean diffusivity in mm²/s", "per cent of the conductivity at 300 K", "their mean participation ratio at Γ"], "by_wavenumber_per_cm": {"0 to 200": [8.3, 1.074, 27.3, 0.37], "200 to 400": [20.6, 0.736, 40.4, 0.42], "400 to 600": [18.3, 0.554, 20.7, 0.43], "600 to 800": [18.6, 0.342, 8.8, 0.35], "800 to 1000": [12.6, 0.202, 2.1, 0.2], "1000 to 1200": [8.5, 0.14, 0.6, 0.14], "1200 to 1400": [6.5, 0.106, 0.2, 0.13], "1400 to 1600": [5.4, 0.071, 0.1, 0.1], "1600 to 1800": [0.6, 0.014, 0.0, 0.04], "1800 to 2000": [0.2, 0.0, 0.0, 0.02], "2000 to 2200": [0.3, 0.0, 0.0, 0.02]}}, "run_times": ["r²SCAN+rVV10 relaxation, perturbation theory and Allen–Feldman sums in our DFT code, 6 runs (100 atoms): 437 to 507 s each on 16 vCPUs (AMD EPYC)."]}